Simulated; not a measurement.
{"formula": "EuGa2Se4", "space_group": "Fddd", "property": "a calculation that gave no result", "of": "relaxed structure and ground state", "method": {"name": "PBEsol", "program": "VASP 6.6.1", "in_general": "The crystal is relaxed with density functional theory in VASP, a plane-wave PAW code, using PBEsol, a GGA functional, with spin. DFT starts from a learned potential's guess (PET-MAD or PET-OMat) where that lies near the starting structure, and from the starting structure too where the guess goes far. A few collinear magnetic orders are tried wherever a moment survives, and the relaxation keeps the starting symmetry unless such an order lowers it. All this is at 0 K, for perfectly ordered crystals, without zero-point energy, spin–orbit coupling, a Hubbard U or long-range dispersion forces. VASP gives the energies, forces and stresses, and our own optimiser moves the atoms and the cell, with the stress corrected for the finite cutoff."}, "notes": ["Its times may leave out other runs that it had begun."], "structure": {"relaxed_in": null, "starting_structure": "a measured one from the Crystallography Open Database", "before_relaxation": {"space_group": "Fddd", "origin_choice": 2, "cell": {"a": 12.736, "b": 21.336, "c": 21.579}, "sites": [["Eu", "8a", 0.125, 0.125, 0.125], ["Eu", "8b", 0.125, 0.125, 0.625], ["Eu", "16g", 0.125, 0.125, 0.3731], ["Ga", "32h", 0.0842, 0.3044, 0.2498], ["Ga", "32h", 0.1233, 0.2614, 0.7506], ["Se", "32h", 0.0012, 0.2502, 0.3352], ["Se", "32h", 0.0014, 0.2502, 0.665], ["Se", "32h", 0.0008, 0.3432, 0.4986], ["Se", "32h", 0.0148, 0.0813, 0.751]]}}, "notes_on_the_results": {"notes": ["It was stopped before it finished."]}, "run_times": {"this_calculation": ["The learned potential PET-OMat, first guess at the structure, which DFT may not use (56 atoms): 11 s on 4 vCPUs (AMD EPYC).", "VASP, PBEsol single point, 11 runs (56 atoms, spin-polarised): from 16 min (4 k-points, light settings) to 77 min (32 k-points) on 32 vCPUs, summing to 8.5 h.", "The learned potential PET-OMat, finite-difference Hessian to precondition DFT's relaxation (56 atoms): 13 s on 4 vCPUs (AMD EPYC).", "VASP, PBEsol relaxation (56 atoms, 16 k-points, spin-polarised, 12 steps): 7.4 h on 32 vCPUs (Intel Xeon).", "VASP, PBEsol single point with band energies, unfinished (56 atoms, 32 k-points, spin-polarised): 10 h on 32 vCPUs (Intel Xeon).", "Together these used 828 vCPU-hours."]}}